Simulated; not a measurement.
{"material": "amorphous Hf₆₄Sr₃₆ oxide", "nominal_atomic_percent": {"Hf": 24.24, "O": 62.12, "Sr": 13.64}, "how_its_cells_were_made": "The learned potential PET-MAD-S 1.6 cooled 6 melts of about 99 atoms (starting temperature 4400 to 4500 K) at 97 to 290 K/ps, with its pressure corrected to DFT's, to 45% of their starting temperature, and then to 300 K in a few ps. VASP, in r²SCAN+rVV10 without spin, then relaxed each glass's atoms and volume at 0 K. Springs kept the hot anions from pairing. So fast a quench leaves more disorder than a real glass has, and the composition may really crystallise or unmix.", "cell": "Number 3 of 6. One cell's values scatter about the glass's.", "atoms_in_the_cell": {"Hf": 24, "O": 62, "Sr": 14}, "structure": {"method": "A learned potential's quench, last relaxed in r²SCAN+rVV10 by our DFT code.", "cubic_cell_side_angstrom": 11.418, "positions_angstrom": {"Hf": [[11.01, 5.55, 3.11], [3.38, 10.14, 8.11], [10.97, 7.63, 11.37], [3.02, 0.73, 1.88], [1.43, 10.34, 10.93], [9.1, 10.49, 11.16], [11.23, 1.73, 1.87], [9.72, 8.04, 5.38], [9.82, 11.29, 5.1], [3.35, 1.52, 9.65], [2.12, 4.32, 8.56], [5.08, 6.24, 0.4], [5.7, 3.21, 0.82], [4.74, 7.34, 7.94], [0.57, 3.35, 6.03], [7.55, 7.32, 9.79], [7.02, 9.5, 6.61], [2.61, 7.47, 2.14], [6.66, 0.89, 9.38], [7.28, 6.13, 6.44], [6.72, 1.15, 6.19], [2.35, 7.29, 9.8], [1.44, 0.48, 5.27], [8.49, 1.89, 0.25]], "O": [[5.82, 4.94, 1.82], [9.88, 8.97, 0.83], [2.79, 11.0, 6.43], [7.43, 7.9, 5.29], [2.76, 8.13, 7.84], [4.72, 11.34, 9.0], [6.82, 4.93, 4.97], [3.48, 5.85, 8.81], [9.51, 6.85, 10.22], [11.06, 7.77, 6.85], [0.93, 11.37, 1.16], [1.71, 2.33, 1.82], [7.32, 3.31, 10.81], [10.33, 2.64, 0.07], [9.09, 9.81, 6.6], [7.0, 11.13, 7.77], [0.64, 8.46, 9.86], [1.33, 8.62, 0.96], [2.08, 2.4, 5.18], [2.99, 6.6, 0.17], [7.83, 9.26, 10.15], [6.83, 7.85, 7.85], [7.7, 5.6, 8.46], [4.54, 10.75, 2.19], [1.78, 5.82, 2.85], [4.66, 7.54, 1.94], [6.67, 2.25, 7.9], [9.04, 5.74, 2.85], [9.19, 6.2, 6.05], [5.15, 2.0, 10.41], [2.02, 4.77, 6.56], [10.68, 3.57, 2.49], [1.87, 11.38, 9.03], [8.42, 1.39, 5.23], [5.49, 1.91, 4.96], [7.08, 0.19, 0.08], [6.44, 10.74, 5.16], [5.15, 5.91, 6.74], [1.02, 5.75, 9.72], [1.88, 2.84, 10.08], [3.59, 2.92, 8.13], [3.11, 0.23, 11.32], [10.98, 4.55, 4.92], [2.5, 8.41, 3.82], [11.25, 1.39, 6.41], [5.34, 7.3, 9.93], [7.11, 6.65, 0.22], [4.89, 9.21, 6.98], [4.51, 4.45, 11.11], [4.55, 2.06, 1.93], [10.89, 10.75, 10.25], [7.49, 2.59, 1.9], [8.72, 0.9, 9.81], [11.01, 0.82, 3.7], [11.06, 7.42, 4.03], [9.35, 9.76, 4.0], [0.18, 3.69, 8.0], [2.29, 11.35, 3.59], [9.5, 0.41, 1.28], [0.16, 10.29, 5.5], [3.13, 9.25, 10.14], [11.18, 6.02, 1.04]], "Sr": [[6.46, 0.6, 2.9], [8.56, 3.58, 4.02], [6.9, 6.71, 3.11], [1.58, 7.06, 5.61], [11.21, 9.82, 7.92], [8.95, 4.98, 0.56], [5.12, 9.94, 0.03], [11.08, 1.71, 9.27], [0.13, 9.72, 2.87], [1.72, 4.4, 0.61], [4.18, 3.8, 5.42], [10.33, 5.8, 8.15], [5.7, 4.15, 8.96], [4.12, 9.98, 4.49]]}}, "density": {"method": "The volume that VASP's r²SCAN+rVV10 gave after the learned potential's quench.", "known_error": "It was 4% from the measured density (root mean square) in 45 oxide glasses and dense films.", "g_per_cm3": 7.25}, "thermal_conductivity": {"method": "Calculated by the harmonic theory of Allen and Feldman, in r²SCAN+rVV10 without spin, by our plane-wave PAW DFT code. That relaxed the cell's atoms again at its volume, to 0.003 eV/Å, and found its force constants by perturbation theory, at 500 eV and Γ. They were interpolated to 4×4×4 wavevectors, with the long-ranged forces of the Born charges. A mode's diffusivity sums its couplings to the others by the heat flux, and we gave that sum's delta function a Gaussian's standard deviation of 0.97 meV, which is four spacings of the lower half of the modes. The modes have Bose–Einstein statistics, and the structure is frozen at every temperature. Anharmonicity, the long free paths of sound waves, any electrons' heat and a film's interfaces are left out.", "known_error": "It usually reads low, and it failed its check on films. For about 55 bulk oxide glasses at room temperature, it gave a median 0.8 of the measured value, and 0.65 to 1.1 for eight in ten. About a quarter of those were measured as diffusivities, which we multiplied by our own heat capacities. For 19 oxide and nitride films the median was 0.8 too, but that range was 0.5 to 1.6, and it predicted the changes between one laboratory's films no better than assuming none. In–Zn and In–Ga–Zn oxides read 0.45 to 0.75, and no oxide of Hf or Zr could be checked. Other temperatures are nearly unchecked, and the cold values can be much lower still, as Si₃N₄'s was at 100 K.", "at_300_k_w_per_m_k": 0.672, "along_x_y_and_z_at_300_k_w_per_m_k": [0.687, 0.712, 0.618], "by_temperature_w_per_m_k": {"100 K": 0.374, "150 K": 0.488, "200 K": 0.572, "250 K": 0.631, "300 K": 0.672, "400 K": 0.723, "500 K": 0.751, "600 K": 0.768}}, "dielectric_response": {"method": "Perturbation theory in r²SCAN+rVV10 by our DFT code, on a shifted 2×2×2 mesh, with the ions' part from the harmonic modes at Γ. One soft mode can dominate that part in a cell.", "known_error": "These weren't themselves checked against measurements. In 356 oxide cells both constants were a median 2% above those of a method in VASP, whose static constant erred by about 25% against measured oxides. That one was 1.6 to 1.8 times too high for five of nine films with much La or Zr, and only 0.4 to 0.6 of the four highest measured constants, those of Nb₂O₅, SrTa₂O₆, LaLuO₃ and a bismuth borate.", "electronic_dielectric_constant": 3.67, "static_dielectric_constant": 14.3, "mean_born_charges_e": {"Hf": 4.5, "O": -2.31, "Sr": 2.53}}, "notes_on_the_results": {"remarks": ["1 of the 6 melts showed Bragg peaks at first, and ended amorphous only when cooled again, faster."]}, "run_times": ["r²SCAN+rVV10 relaxation, perturbation theory with a field and Allen–Feldman sums in our DFT code (100 atoms): 818 s on 16 vCPUs (AMD EPYC)."]}